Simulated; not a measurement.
{"formula": "C7H4O3Pb", "space_group": "P2_1/c", "property": "refractive index and optical absorption", "method": {"name": "r²SCAN+rVV10 by independent particles, moved to HSE06's gap, without excitons, local fields, phonons or spin–orbit coupling", "program": "dft", "known_error": "In our tests on 54 crystals with direct gaps over 1.2 eV, it missed the refractive index measured below the gap by 3% on average, while Abbe numbers were about a quarter too high, and absorption near the edge was often only half the measured."}, "notes": ["Local fields would lower the index and the absorption most for light polarised perpendicular to its layers. In our tests on four layered semiconductors, that index less the one within the layers was 0.2 to 0.6 too high, so a large birefringence may be half the real one, and a small one many times too small or of the wrong sign. If p, d or f levels of Pb form a band edge, spin–orbit coupling mixes them, which can brighten a weak or forbidden transition, though not one that parity forbids, and can shrink the spread between polarisations.", "The onsets share the error of HSE06's gap. In our tests on 150 semiconductors to which it gave 1 to 4 eV, HSE06 missed the measured gap by 0.3 eV on average, and was up to about 1 eV too narrow in ionic ones.", "Coordinates of k are in the reciprocal axes of the conventional cell.", "The remaining notes are on the crystal's structure and ground state.", "The gap in r²SCAN+rVV10 is typically 20 to 30% too narrow, by our tests."], "caution": "Some of these results are doubtful; see the notes after them.", "structure": {"cell": {"a": 5.662, "b": 18.316, "c": 6.898, "beta": 111.57}, "sites": [["Pb", "4e", 0.1577, 0.0484, 0.324], ["H", "4e", 0.0666, 0.7589, 0.5191], ["H", "4e", 0.2477, 0.6671, 0.798], ["H", "4e", 0.3361, 0.6576, 0.3558], ["H", "4e", 0.3895, 0.2537, 0.2087], ["C", "4e", 0.0476, 0.666, 0.6999], ["C", "4e", 0.0545, 0.217, 0.9562], ["C", "4e", 0.1025, 0.1108, 0.762], ["C", "4e", 0.3113, 0.2143, 0.0841], ["C", "4e", 0.3653, 0.1096, 0.8875], ["C", "4e", 0.4576, 0.5562, 0.6475], ["C", "4e", 0.4632, 0.1606, 0.0488], ["O", "4e", -0.0065, 0.0622, 0.6129], ["O", "4e", 0.2551, 0.539, 0.5033], ["O", "4e", 0.4893, 0.0296, 0.6694]], "relaxed_in": "r²SCAN+rVV10", "starting_structure": "a measured one from the Crystallography Open Database"}, "values": {"refractive_index_at_long_wavelengths": 1.92, "electronic_permittivity": 3.7, "refractive_index_at_589_nm": 1.99, "refractive_index_at_589_nm_by_polarisation": {"at 23° from c": 1.89, "along b": 2.0, "at 45° from a": 2.08}, "birefringence_at_long_wavelengths": 0.164, "birefringence_at_589_nm": 0.19, "abbe_number": 18, "onset_of_direct_absorption_at_1_per_μm_eV": 3.82, "onset_above_band_gap_eV": 0.23, "onset_of_direct_absorption_at_10_per_μm_eV": 4.1, "direct_absorption_at_589_nm_per_μm": 0, "efficiency_of_an_ideal_solar_cell_0.5_μm_thick_by_direct_absorption_percent": 0.3}, "ground_state": {"method": "r²SCAN+rVV10", "program": "dft", "energy_above_hull_meV_per_atom": 166, "magnetic_order": "none"}, "notes_on_the_results": {"notes": ["Every transition is moved up by 0.71 eV, which makes the least direct gap 3.68 eV, as in HSE06. The band gap in HSE06 is 3.59 eV, and without phonons nothing is absorbed between the two.", "The transition across r²SCAN+rVV10's least direct gap, at a point near k = (0.05, 0, −0.21), is weak: its Kane energy 2|p|²/m is 0.01 eV, as a mean over polarisations. The first transition at that point whose mean Kane energy is 1 eV or more lies 0.46 eV higher.", "Some polarisation reaches 1 per μm at 3.81 eV, and at 4.01 eV all of them do, a spread of 0.20 eV. The first polarisation lies perpendicular to the bc plane and the last at 3° from c, 85° apart.", "Up to 11 eV, the mean ε₂, smoothed by 0.1 eV, has peaks of 2.5 at 4.3 eV and 6.1 at 5.2 eV.", "Spin–orbit coupling, which is left out, narrows the least direct gap by 0.05 eV, and may move the onsets by as much.", "The remaining notes are on the crystal's structure and ground state.", "Its volume ends 5% smaller than in the measured structure from which it began. The calculation leaves out thermal and zero-point expansion."]}, "run_times": {"this_property": ["HSE06 single point with band energies (60 atoms, 16 k-points, bands at 6 k-points): 44 s on 32 vCPUs (AMD EPYC).", "r²SCAN+rVV10 single point with independent-particle optics (60 atoms, 24 k-points, 282 bands, k·p interpolation between the k-points): 53 s on 16 vCPUs (AMD EPYC).", "r²SCAN+rVV10 single point with independent-particle optics (60 atoms, 24 k-points, 1 k-point for the optics, 87 empty bands): 39 s on 16 vCPUs (AMD EPYC).", "Together these used 48 vCPU-minutes."]}}